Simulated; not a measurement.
{"formula": "GeSeS", "space_group": "P2_1/c", "property": "infrared spectrum", "method": {"name": "r²SCAN+rVV10, from the harmonic vibrations at Γ and the Born charges, with the response to a field in r²SCAN", "program": "dft", "known_error": "In our tests of r²SCAN on 200 measured infrared and Raman lines of 41 crystals, half of the frequencies were within 1.6% and nine in ten within 7%, soft ones worst, but no intensity was compared with a measurement."}, "notes": ["By symmetry, the optical modes are 9Ag + 9Bg, seen in Raman spectra alone; and 8Au + 7Bu, seen in infrared spectra alone.", "The lines are at their harmonic, transverse frequencies. Stability away from Γ wasn't calculated. Intensities are areas, averaged over directions and for a mole of the formula as it's written. A relative one has the largest as 100, and is null where symmetry forbids the line. Brackets give the direction of the field that is absorbed. Only the main shares of the kinetic energy are given. A line with no motion named may still stretch bonds.", "The remaining notes are on the crystal's structure and ground state.", "The gap in r²SCAN+rVV10 is typically 20 to 30% too narrow, by our tests."], "values": {"infrared_active_lines": 15, "strongest_line_cm-1": 367, "its_intensity_km_per_mol": 265, "total_intensity_km_per_mol": 620, "highest_polar_longitudinal_frequency_cm-1": 405, "lines": [{"frequency_cm-1": 55, "symmetry": "Ag", "relative_intensity": null, "raman_active": true, "kinetic_energy": "Ge 39%, Se 37%, S 24%"}, {"frequency_cm-1": 62, "symmetry": "Au (∥ b)", "relative_intensity": 0, "raman_active": false, "kinetic_energy": "Se 61%, Ge 37%"}, {"frequency_cm-1": 64, "symmetry": "Bg", "relative_intensity": null, "raman_active": true, "kinetic_energy": "Se 88%"}, {"frequency_cm-1": 76, "symmetry": "Ag", "relative_intensity": null, "raman_active": true, "kinetic_energy": "Se 75%, Ge 17%"}, {"frequency_cm-1": 77, "symmetry": "Au (∥ b)", "relative_intensity": 0, "raman_active": false, "kinetic_energy": "Se 76%"}, {"frequency_cm-1": 77, "symmetry": "Bu (⊥ b)", "relative_intensity": 0, "raman_active": false, "kinetic_energy": "Se 60%, Ge 26%"}, {"frequency_cm-1": 82, "symmetry": "Bg", "relative_intensity": null, "raman_active": true, "kinetic_energy": "Se 51%, Ge 42%"}, {"frequency_cm-1": 90, "symmetry": "Ag", "relative_intensity": null, "raman_active": true, "kinetic_energy": "Ge 48%, Se 34%, S 18%"}, {"frequency_cm-1": 119, "symmetry": "Bu (⊥ b)", "relative_intensity": 2, "raman_active": false, "kinetic_energy": "Se 42%, Ge 32%, S 27%"}, {"frequency_cm-1": 126, "symmetry": "Au (∥ b)", "relative_intensity": 4, "raman_active": false, "kinetic_energy": "S 88%"}, {"frequency_cm-1": 132, "symmetry": "Bg", "relative_intensity": null, "raman_active": true, "kinetic_energy": "S 55%, Ge 27%, Se 18%"}, {"frequency_cm-1": 142, "symmetry": "Bu (⊥ b)", "relative_intensity": 7, "raman_active": false, "kinetic_energy": "S 64%, Se 19%, Ge 17%"}, {"frequency_cm-1": 146, "symmetry": "Ag", "relative_intensity": null, "raman_active": true, "kinetic_energy": "S 76%, Ge 18%"}, {"frequency_cm-1": 151, "symmetry": "Bg", "relative_intensity": null, "raman_active": true, "kinetic_energy": "S 52%, Ge 32%, Se 15%"}, {"frequency_cm-1": 157, "symmetry": "Ag", "relative_intensity": null, "raman_active": true, "kinetic_energy": "Ge 45%, Se 37%, S 19%"}, {"frequency_cm-1": 175, "symmetry": "Au (∥ b)", "relative_intensity": 0, "raman_active": false, "kinetic_energy": "Ge 57%, S 23%, Se 20%"}, {"frequency_cm-1": 189, "symmetry": "Bg", "relative_intensity": null, "raman_active": true, "kinetic_energy": "Ge 53%, Se 29%, S 18%"}, {"frequency_cm-1": 223, "symmetry": "Au (∥ b)", "relative_intensity": 24, "raman_active": false, "kinetic_energy": "Se 48%, Ge 45%", "motion": "stretches Ge–Se"}, {"frequency_cm-1": 230, "symmetry": "Bu (⊥ b)", "relative_intensity": 2, "raman_active": false, "kinetic_energy": "Se 51%, S 25%, Ge 25%", "motion": "stretches Ge–Se"}, {"frequency_cm-1": 241, "symmetry": "Ag", "relative_intensity": null, "raman_active": true, "kinetic_energy": "Ge 50%, Se 48%", "motion": "stretches Ge–Se"}, {"frequency_cm-1": 241, "symmetry": "Bg", "relative_intensity": null, "raman_active": true, "kinetic_energy": "Ge 55%, Se 44%", "motion": "stretches Ge–Se"}, {"frequency_cm-1": 252, "symmetry": "Ag", "relative_intensity": null, "raman_active": true, "kinetic_energy": "Se 60%, S 23%, Ge 17%", "motion": "stretches Ge–Se"}, {"frequency_cm-1": 262, "symmetry": "Bg", "relative_intensity": null, "raman_active": true, "kinetic_energy": "Se 53%, Ge 30%, S 18%", "motion": "stretches Ge–Se"}, {"frequency_cm-1": 300, "symmetry": "Au (∥ b)", "relative_intensity": 2, "raman_active": false, "kinetic_energy": "Ge 56%, Se 43%", "motion": "stretches Ge–Se"}, {"frequency_cm-1": 308, "symmetry": "Bu (⊥ b)", "relative_intensity": 7, "raman_active": false, "kinetic_energy": "Ge 56%, Se 39%", "motion": "stretches Ge–Se"}, {"frequency_cm-1": 366, "symmetry": "Ag", "relative_intensity": null, "raman_active": true, "kinetic_energy": "S 68%, Ge 31%", "motion": "stretches Ge–S"}, {"frequency_cm-1": 367, "symmetry": "Bu (⊥ b)", "relative_intensity": 100, "raman_active": false, "kinetic_energy": "S 68%, Ge 31%", "motion": "stretches Ge–S"}, {"frequency_cm-1": 370, "symmetry": "Au (∥ b)", "relative_intensity": 67, "raman_active": false, "kinetic_energy": "S 77%, Ge 22%", "motion": "stretches Ge–S"}, {"frequency_cm-1": 372, "symmetry": "Bu (⊥ b)", "relative_intensity": 18, "raman_active": false, "kinetic_energy": "S 63%, Ge 35%", "motion": "stretches Ge–S"}, {"frequency_cm-1": 381, "symmetry": "Ag", "relative_intensity": null, "raman_active": true, "kinetic_energy": "S 61%, Ge 36%", "motion": "stretches Ge–S"}, {"frequency_cm-1": 393, "symmetry": "Bg", "relative_intensity": null, "raman_active": true, "kinetic_energy": "S 67%, Ge 33%", "motion": "stretches Ge–S"}, {"frequency_cm-1": 396, "symmetry": "Au (∥ b)", "relative_intensity": 0, "raman_active": false, "kinetic_energy": "S 72%, Ge 27%", "motion": "stretches Ge–S"}, {"frequency_cm-1": 400, "symmetry": "Bg", "relative_intensity": null, "raman_active": true, "kinetic_energy": "S 71%, Ge 27%", "motion": "stretches Ge–S"}]}, "structure": {"cell": {"a": 6.207, "b": 8.434, "c": 5.989, "beta": 99.86}, "sites": [["Ge", "4e", 0.1269, 0.1388, 0.1275], ["Se", "4e", 0.2529, 0.6076, 0.5073], ["S", "4e", 0.2533, 0.1385, 0.4985]], "relaxed_in": "r²SCAN+rVV10", "starting_structure": "a calculated one, made by putting other elements into a structure from the Materials Project or the Crystallography Open Database and relaxing it with the learned potential PET-OMat"}, "ground_state": {"method": "r²SCAN+rVV10", "program": "dft", "energy_above_hull_meV_per_atom": 7, "magnetic_order": "none"}, "notes_on_the_results": {"notes": ["The Born charges, as means over directions and each element's atoms, are 2.52 for Ge, −0.96 for Se and −1.55 for S."]}, "run_times": {"this_property": ["r²SCAN+rVV10 finite-difference Γ-point phonons with their ground state (12 atoms, 60 k-points): 95 s on 16 vCPUs (AMD EPYC).", "r²SCAN DFPT permittivity and Born charges with their ground state (12 atoms, 60 k-points, 60-point k-mesh for the density and further k-points of its own for the field's response): 31 s on 16 vCPUs (AMD EPYC).", "Together these used 34 vCPU-minutes."]}}